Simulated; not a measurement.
{"series": "Mo(CH3)*, on the clean faces of conductors", "what_changes": "the face", "about": "These values are gathered from the members' own records, and the series may have further members that aren't given here. A pair of members is compared in the methods that have both. The methods disagree on it if two put it in opposite orders, each by more than any stated margin, and it's otherwise too close to tell if one is within that margin. Signs are counted likewise. A percentage is null where the mean size is within the margin. Agreement between methods doesn't show that they're right.", "quantities": [{"quantity": "the energy of Mo(solid) + CH4(g) → Mo(CH3)* + 0.5 H2(g), in eV", "methods_and_checks": ["Plane-wave PAW DFT. rev-vdW-DF2 made the structures and vibrations, from starts that learned potentials proposed, and r²SCAN+rVV10, optB88-vdW and RPBE are single points on those structures. optB88-vdW is close kin to rev-vdW-DF2, so their agreement shows little, and RPBE has no dispersion, so it binds large fragments too weakly. A star marks what is adsorbed. Each fragment is alone in its cell on a clean face, where a film that grows is crowded and rough. Energies are electronic, with no zero-point energy unless they say so. Against 9 binding energies of H, O and small molecules on Ru, Rh and Ir, derived from measurements, the mean absolute error was 0.33 eV (29% of the mean size) in rev-vdW-DF2, 0.49 (43%) in r²SCAN+rVV10, 0.33 (29%) in optB88-vdW and 0.29 (25%) in RPBE. In rev-vdW-DF2, all of them were too strong. RPBE's error is mostly that of NH₃ and two alkanes, which it binds too weakly or not at all. In rev-vdW-DF2, 7 differences between them of over 0.2 eV (0.61 on average) were 25% off, and 100% had the right sign. So rev-vdW-DF2 missed our pass mark (0.2 eV and 25%, with differences under 50% off and 85% right in sign). Trends between faces are barely tested. No measured case had a halogen, a precursor or a large ligand, or was on Mo or a compound. In all 26 whole reactions that were checked against tabulated enthalpies (of metal halides, carbonyls and RuO₄), all four methods put the way from the gaseous precursor to the film too far uphill, by a mean 1.6 to 1.9 eV a molecule (47% to 57% of the mean size). Their spread doesn't show this error, and how it's shared among the steps is unknown."], "members": [{"member": "Mo(110)", "rev-vdW-DF2": 1.36, "r²SCAN+rVV10": 1.4, "optB88-vdW": 1.29, "RPBE": 1.67}, {"member": "Mo(321)", "note": "In DFT 1 of its 4 starts didn't stay whole, and the lowest of those became Mo* + CH3*, so this minimum may be a high and short-lived one, whose energy is no guide to how strongly the face binds it.", "rev-vdW-DF2": 0.32, "r²SCAN+rVV10": 0.26, "optB88-vdW": 0.34, "RPBE": 0.76}], "agreement": {"margin": 0.05, "all methods but RPBE": {"on_each_member's_sign": {"agree": 2, "disagree": 0}, "on_each_pair's_order": {"agree": 1, "disagree": 0}}, "all methods": {"on_each_member's_sign": {"agree": 2, "disagree": 0}, "on_each_pair's_order": {"agree": 1, "disagree": 0}}, "r²SCAN+rVV10 against rev-vdW-DF2": {"on_each_member's_sign": {"agree": 2, "disagree": 0}, "on_each_pair's_order": {"agree": 1, "disagree": 0}, "mean_difference": -0.01, "mean_absolute_difference_as_percent_of_the_mean_size": 6.0, "mean_absolute_difference_in_changes_between_members_as_percent_of_their_mean_size": 9.6}, "optB88-vdW against rev-vdW-DF2": {"on_each_member's_sign": {"agree": 2, "disagree": 0}, "on_each_pair's_order": {"agree": 1, "disagree": 0}, "mean_difference": -0.025, "mean_absolute_difference_as_percent_of_the_mean_size": 5.4, "mean_absolute_difference_in_changes_between_members_as_percent_of_their_mean_size": 8.7}, "RPBE against rev-vdW-DF2": {"on_each_member's_sign": {"agree": 2, "disagree": 0}, "on_each_pair's_order": {"agree": 1, "disagree": 0}, "mean_difference": 0.375, "mean_absolute_difference_as_percent_of_the_mean_size": 44.6, "mean_absolute_difference_in_changes_between_members_as_percent_of_their_mean_size": 12.5}}}]}